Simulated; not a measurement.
{"formula": "AcNiTcO6", "space_group": "P312", "property": "effective masses", "method": {"name": "r²SCAN+U without spin–orbit coupling or phonons, as the bare bands' conductivity masses, averaged over each edge's carriers at 300 K", "program": "The DFT code and BoltzTraP2 26.3.1"}, "notes": ["A carrier's mass is the harmonic mean over directions.", "The distance to the next band is the least at one k-point, among the states within 0.1 eV of the edge.", "A density-of-states mass is that of one band with both spins which would hold as many carriers.", "The moments are held in their order, which a real crystal may have lost at 300 K. Another order, even of nearly the same energy, can halve or double a heavy mass.", "These masses can depend strongly on the U, and with the same U two codes differed by a quarter in one of our tests. Real carriers in such a crystal may hop as small polarons, which are left out.", "Coordinates of k are in the reciprocal axes of the conventional cell.", "The remaining notes are on the crystal's structure and ground state.", "In our tests on oxides of divalent Mn or Ni, the gap in r²SCAN with a U was mostly too narrow, by up to 1.8 eV.", "r²SCAN+U can choose the wrong magnetic order, or give one to a crystal that really has none."], "caution": "Some of these results are doubtful; see the notes after them.", "structure": {"cell": {"a": 5.215, "c": 5.225}, "sites": [["Ni", "1a", 0, 0, 0], ["Ac", "1d", "1/3", "2/3", 0.5], ["Tc", "1e", "2/3", "1/3", 0], ["O", "6l", 0.3545, 0.0603, 0.7942]], "relaxed_in": "r²SCAN+U (U = 2.4 eV on Ni)", "starting_structure": "a calculated one from the Alexandria database"}, "values": {"electron_mass_mₑ": 0.83, "electron_masses_by_direction_mₑ": {"in the ab plane": 0.73, "along c": 1.2}, "electron_density_of_states_mass_mₑ": 0.49, "effective_density_of_conduction_states_at_300_K_per_cm3": 8.5e+18, "conduction_bottom_at": "Γ", "distance_to_the_next_conduction_band_of_its_spin_eV": 0.53, "distance_to_the_conduction_bottom_of_the_other_spin_eV": 0.14, "hole_mass_mₑ": 3.7, "hole_masses_by_direction_mₑ": {"in the ab plane": 3.1, "along c": 6.1}, "hole_density_of_states_mass_mₑ": 3.4, "effective_density_of_valence_states_at_300_K_per_cm3": 1.5e+20, "valence_top_at": "near k = (0, 0, 0.1)", "distance_to_the_next_valence_band_of_its_spin_eV": 0.0, "distance_to_the_valence_top_of_the_other_spin_eV": 0.5}, "ground_state": {"method": "r²SCAN+U", "program": "dft", "energy_above_hull_meV_per_atom": 51, "magnetic_order": "ferromagnetic", "kind_of_order_is_decided_in_this_method": false}, "notes_on_the_results": {"notes": ["The gap of these bands, 0.46 eV, is well under HSE06's, 1.27, but HSE06 can overstate the gaps of such compounds, so either may be the nearer.", "The real crystal may be a metal, without these band edges.", "The remaining notes are on the crystal's structure and ground state.", "The magnetic order is undecided, since the lowest states are too close to rank with confidence.", "The gap depends on the order: in r²SCAN+U and on the same k-points, another state, with opposed spins and no net moment, has a gap that is 0.11 eV wider."], "on_the_method": {"known_error": "We have no test on magnets or on bands as narrow as its holes', whose masses depend strongly on the functional and the U, and whose real carriers often hop as small polarons."}}, "run_times": {"this_property": ["r²SCAN+U single point with band energies, 4 runs (9 atoms, 384 k-points, spin-polarised): from 20 s (bands at 186 k-points) to 66 s (bands at 320 k-points) on 16 vCPUs, summing to 2.9 min.", "r²SCAN+U single point with band energies, 2 runs (9 atoms, 384 k-points, spin-polarised): 81 s (bands at 29 k-points) and 1.9 min (bands at 1 k-point) on 4 vCPUs (Intel Xeon).", "BoltzTraP2, band interpolation and Boltzmann transport (9 atoms, 5 bands, 260 irreducible k-points): 5 s on 4 vCPUs (Intel Xeon).", "Together these used 60 vCPU-minutes."]}}